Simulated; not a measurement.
{"formula": "MnPdCuAu", "space_group": "I-4m2", "property": "orbital make-up of the electronic states", "method": {"name": "r²SCAN, with Löwdin's projections of the states", "program": "our DFT code", "known_error": "In our tests on 61 crystals, our DFT code and VASP agreed within 0.05 eV on a centre and 1 point on a share nine times in ten, but another choice of orbitals often changes a share by 10 to 60% of itself, and typically moves a centre by 0.1 eV, or by 0.3 for an early metal's d and 0.7 for a metal's p."}, "notes": ["Our DFT code projects the states on free atoms' orbitals, made orthogonal by Löwdin's method, and our own script averages over energy, so counts and shares are approximate.", "A shell's centre is the mean energy of the middle 80% of its filled states, over all its element's atoms, and its marks are the means around their 10% and 90% points. Its count includes its share of the bonds, so a formally empty shell has one too.", "Energies are from the Fermi level, and states are counted down to −12 eV. A shell may have gaps between its marks, so its centre is a mean and needn't be a level. Weight in a distant band can pull a mark far out, and the centre too.", "Densities of states are of both spins, and are converged to about 5%, except beside narrow peaks and in dips. Those at the Fermi level are averaged over about 0.1 eV, so beside a steep edge they take in its tail.", "These states are calculated without spin–orbit coupling, which would split Au 5d.", "The remaining notes are on the crystal's structure and ground state.", "r²SCAN can give a metal moments that are too large, or that the real one lacks, and can choose the wrong order."], "caution": "Some of these results are doubtful; see the notes after them.", "structure": {"cell": {"a": 3.972, "c": 7.408}, "sites": [["Mn", "2a", 0, 0, 0], ["Pd", "2c", 0, 0.5, 0.25], ["Cu", "2b", 0, 0, 0.5], ["Au", "2d", 0, 0.5, 0.75]], "relaxed_in": "r²SCAN", "starting_structure": "a calculated one from the Alexandria database"}, "values": {"filled_shells": {"Mn 3d": {"electrons_per_atom": 5.5, "centre_eV": -3.63, "lower_mark_eV": -5.8, "upper_mark_eV": -1.9}, "Pd 4d": {"electrons_per_atom": 9.5, "centre_eV": -3.37, "lower_mark_eV": -5.8, "upper_mark_eV": -1.8}, "Cu 3d": {"electrons_per_atom": 9.8, "centre_eV": -2.83, "lower_mark_eV": -4.5, "upper_mark_eV": -1.9}, "Au 5d": {"electrons_per_atom": 9.7, "centre_eV": -5.45, "lower_mark_eV": -6.5, "upper_mark_eV": -2.8}}, "states_at_the_fermi_level_per_eV_per_atom": 0.24, "mean_states_per_eV_per_atom_in_ranges_from_the_fermi_level": {"−1.5 to 0 eV": 0.29, "−0.3 to 0 eV": 0.16, "0 to 0.3 eV": 0.32, "0 to 1.5 eV": 0.59}, "shares_at_the_fermi_level_percent": {"Mn 3d": 16, "Pd 4d": 11, "Cu 3d": 7, "Au 5d": 4, "the rest": 61}, "states_at_the_fermi_level_per_eV_per_atom_of_its_element": {"Mn 3d": 0.16, "Pd 4d": 0.1, "Cu 3d": 0.07, "Au 5d": 0.04}}, "ground_state": {"method": "r²SCAN", "program": "our DFT code", "energy_above_hull_meV_per_atom": 0, "magnetic_order": "antiferromagnetic"}, "notes_on_the_results": {"notes": ["Within 1.5 eV of the Fermi level the density of states, per eV and atom and averaged over about 0.1 eV, is highest (0.96) at +1.20 eV. Within 1.5 eV of the Fermi level it is lowest (0.11) at −0.40 eV.", "The rest of the states lies in shells that aren't named, such as most elements' outer s, or in no orbital, as between the atoms. At the Fermi level it is so large that the named shells are a poor description. Most metals' empty p shells aren't projected on, so their neighbours' counts and shares take in part of that weight.", "The remaining notes are on the crystal's structure and ground state.", "The crystal's relaxation began in space group F-43m with 4 atoms in the primitive cell, and didn't keep that symmetry.", "Against the structure on which the magnetic orders were first compared, the lowest one's relaxation strains the crystal by up to 18.1%."]}, "run_times": {"this_property": ["Our DFT code, r²SCAN single point with density of states (8 atoms, 405 k-points, 2,601-point k-mesh for the density of states, spin-polarised): 31 s on 16 vCPUs (AMD EPYC)."]}}